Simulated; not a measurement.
{"series": "Core levels after adsorption of AlMe3 on metals with adsorbed O", "what_changes": "the metal, with its usual cover of O", "about": "These values are gathered from the members' own records, and the series may have further members that aren't given here. A pair of members is compared in the methods that have both. The methods disagree on it if two put it in opposite orders, each by more than any stated margin, and it's otherwise too close to tell if one is within that margin. Signs are counted likewise. A percentage is null where the mean size is within the margin. Agreement between methods doesn't show that they're right.", "quantities": [{"quantity": "Al 2p3/2 binding energy from the Fermi level, in eV", "methods_and_checks": ["Plane-wave PAW DFT in VASP 6.6.1, as the difference of total energies with and without a core hole, corrected on a surface for the hole's periodic images. Each functional takes the same structure, which r²SCAN+rVV10 in our DFT code relaxed, mostly from a learned potential's proposal. Each element's binding energies are tied to one measured line, so the functionals' agreement on their size shows little, and it's their changes between members that test them. The runs have a frozen core, and on our test molecules r²SCAN's 2p shifts of Al, Si, P and S were on average 6 to 7% larger than all-electron PySCF's, by up to 0.6 eV, and some metals' were off by as large a share or more. A small shift whose initial- and final-state parts nearly cancel can be off by a larger one. A member with unlike atoms of an element gives the sort that its note names. Unless the quantity names an element, that atom can be of another element from one member to the next, as the one that binds comes first. Outside metals each face has its own zero, its vacuum level, so a change of binding energy between faces includes that of their potentials, and spectra wouldn't show it as it stands. Members can differ in their site and coverage, and their own records have the known errors."], "members": [{"member": "Mo(110), with half a layer of O in threefold hollows (2×1)", "note": "2p3/2 of Al in AlMe3, bonded to 3 C, and to O of the surface; its sort is unchecked against measurements", "r²SCAN": 72.84, "RPBE": 72.88, "PBEsol": 72.74}, {"member": "Ru(0001), with a quarter layer of O in hcp hollows (2×2)", "note": "2p3/2 of Al in AlMe3, bonded to 2 C, and to O and Ru of the surface; its own record has a doubt; its sort is unchecked against measurements", "r²SCAN": 73.41, "RPBE": 73.41, "PBEsol": 73.31}], "agreement": {"margin": 0.1, "all methods": {"on_each_member's_sign": {"agree": 2, "disagree": 0}, "on_each_pair's_order": {"agree": 1, "disagree": 0}}, "RPBE against r²SCAN": {"on_each_member's_sign": {"agree": 2, "disagree": 0}, "on_each_pair's_order": {"agree": 1, "disagree": 0}, "mean_difference": 0.02, "mean_absolute_difference_as_percent_of_the_mean_size": 0.0, "mean_absolute_difference_in_changes_between_members_as_percent_of_their_mean_size": 7.0}, "PBEsol against r²SCAN": {"on_each_member's_sign": {"agree": 2, "disagree": 0}, "on_each_pair's_order": {"agree": 1, "disagree": 0}, "mean_difference": -0.1, "mean_absolute_difference_as_percent_of_the_mean_size": 0.1, "mean_absolute_difference_in_changes_between_members_as_percent_of_their_mean_size": 0.0}}}, {"quantity": "shift from free AlMe3's Al bonded to 3 C, in eV", "methods_and_checks": ["Plane-wave PAW DFT in VASP 6.6.1, as the difference of total energies with and without a core hole, corrected on a surface for the hole's periodic images. Each functional takes the same structure, which r²SCAN+rVV10 in our DFT code relaxed, mostly from a learned potential's proposal. Each element's binding energies are tied to one measured line, so the functionals' agreement on their size shows little, and it's their changes between members that test them. The runs have a frozen core, and on our test molecules r²SCAN's 2p shifts of Al, Si, P and S were on average 6 to 7% larger than all-electron PySCF's, by up to 0.6 eV, and some metals' were off by as large a share or more. A small shift whose initial- and final-state parts nearly cancel can be off by a larger one. A member with unlike atoms of an element gives the sort that its note names. Unless the quantity names an element, that atom can be of another element from one member to the next, as the one that binds comes first. Outside metals each face has its own zero, its vacuum level, so a change of binding energy between faces includes that of their potentials, and spectra wouldn't show it as it stands. Members can differ in their site and coverage, and their own records have the known errors."], "members": [{"member": "Mo(110), with half a layer of O in threefold hollows (2×1)", "note": "2p3/2 of Al in AlMe3, bonded to 3 C, and to O of the surface; counted from free AlMe3's Al bonded to 3 C; its sort is unchecked against measurements", "r²SCAN": -1.4, "RPBE": -1.5, "PBEsol": -1.42}, {"member": "Ru(0001), with a quarter layer of O in hcp hollows (2×2)", "note": "2p3/2 of Al in AlMe3, bonded to 2 C, and to O and Ru of the surface; counted from free AlMe3's Al bonded to 3 C; its own record has a doubt; its sort is unchecked against measurements", "r²SCAN": -0.72, "RPBE": -0.85, "PBEsol": -0.71}], "agreement": {"margin": 0.1, "all methods": {"on_each_member's_sign": {"agree": 2, "disagree": 0}, "on_each_pair's_order": {"agree": 1, "disagree": 0}}, "RPBE against r²SCAN": {"on_each_member's_sign": {"agree": 2, "disagree": 0}, "on_each_pair's_order": {"agree": 1, "disagree": 0}, "mean_difference": -0.115, "mean_absolute_difference_as_percent_of_the_mean_size": 10.8, "mean_absolute_difference_in_changes_between_members_as_percent_of_their_mean_size": 4.4}, "PBEsol against r²SCAN": {"on_each_member's_sign": {"agree": 2, "disagree": 0}, "on_each_pair's_order": {"agree": 1, "disagree": 0}, "mean_difference": -0.005, "mean_absolute_difference_as_percent_of_the_mean_size": 1.4, "mean_absolute_difference_in_changes_between_members_as_percent_of_their_mean_size": 4.4}}}, {"quantity": "C 1s binding energy from the Fermi level, in eV", "methods_and_checks": ["Plane-wave PAW DFT in VASP 6.6.1, as the difference of total energies with and without a core hole, corrected on a surface for the hole's periodic images. Each functional takes the same structure, which r²SCAN+rVV10 in our DFT code relaxed, mostly from a learned potential's proposal. Each element's binding energies are tied to one measured line, so the functionals' agreement on their size shows little, and it's their changes between members that test them. The runs have a frozen core, and on our test molecules r²SCAN's 2p shifts of Al, Si, P and S were on average 6 to 7% larger than all-electron PySCF's, by up to 0.6 eV, and some metals' were off by as large a share or more. A small shift whose initial- and final-state parts nearly cancel can be off by a larger one. A member with unlike atoms of an element gives the sort that its note names. Unless the quantity names an element, that atom can be of another element from one member to the next, as the one that binds comes first. Outside metals each face has its own zero, its vacuum level, so a change of binding energy between faces includes that of their potentials, and spectra wouldn't show it as it stands. Members can differ in their site and coverage, and their own records have the known errors."], "members": [{"member": "Mo(110), with half a layer of O in threefold hollows (2×1)", "note": "1s of C in AlMe3, bonded to 3 H and Al, and to Mo of the surface; its sort is unchecked against measurements", "r²SCAN": 283.35, "RPBE": 283.41, "PBEsol": 283.44}, {"member": "Ru(0001), with a quarter layer of O in hcp hollows (2×2)", "note": "1s of C in AlMe3, bonded to 3 H, and to Ru of the surface; its own record has a doubt; its sort is unchecked against measurements", "r²SCAN": 283.71, "RPBE": 283.78, "PBEsol": 283.81}], "agreement": {"margin": 0.1, "all methods": {"on_each_member's_sign": {"agree": 2, "disagree": 0}, "on_each_pair's_order": {"agree": 1, "disagree": 0}}, "RPBE against r²SCAN": {"on_each_member's_sign": {"agree": 2, "disagree": 0}, "on_each_pair's_order": {"agree": 1, "disagree": 0}, "mean_difference": 0.065, "mean_absolute_difference_as_percent_of_the_mean_size": 0.0, "mean_absolute_difference_in_changes_between_members_as_percent_of_their_mean_size": 2.8}, "PBEsol against r²SCAN": {"on_each_member's_sign": {"agree": 2, "disagree": 0}, "on_each_pair's_order": {"agree": 1, "disagree": 0}, "mean_difference": 0.095, "mean_absolute_difference_as_percent_of_the_mean_size": 0.0, "mean_absolute_difference_in_changes_between_members_as_percent_of_their_mean_size": 2.8}}}, {"quantity": "shift from free AlMe3's C bonded to 3 H and Al, in eV", "methods_and_checks": ["Plane-wave PAW DFT in VASP 6.6.1, as the difference of total energies with and without a core hole, corrected on a surface for the hole's periodic images. Each functional takes the same structure, which r²SCAN+rVV10 in our DFT code relaxed, mostly from a learned potential's proposal. Each element's binding energies are tied to one measured line, so the functionals' agreement on their size shows little, and it's their changes between members that test them. The runs have a frozen core, and on our test molecules r²SCAN's 2p shifts of Al, Si, P and S were on average 6 to 7% larger than all-electron PySCF's, by up to 0.6 eV, and some metals' were off by as large a share or more. A small shift whose initial- and final-state parts nearly cancel can be off by a larger one. A member with unlike atoms of an element gives the sort that its note names. Unless the quantity names an element, that atom can be of another element from one member to the next, as the one that binds comes first. Outside metals each face has its own zero, its vacuum level, so a change of binding energy between faces includes that of their potentials, and spectra wouldn't show it as it stands. Members can differ in their site and coverage, and their own records have the known errors."], "members": [{"member": "Mo(110), with half a layer of O in threefold hollows (2×1)", "note": "1s of C in AlMe3, bonded to 3 H and Al, and to Mo of the surface; counted from free AlMe3's C bonded to 3 H and Al; its sort is unchecked against measurements", "r²SCAN": -1.01, "RPBE": -1.12, "PBEsol": -0.95}, {"member": "Ru(0001), with a quarter layer of O in hcp hollows (2×2)", "note": "1s of C in AlMe3, bonded to 3 H, and to Ru of the surface; counted from free AlMe3's C bonded to 3 H and Al; its own record has a doubt; its sort is unchecked against measurements", "r²SCAN": -0.53, "RPBE": -0.64, "PBEsol": -0.43}], "agreement": {"margin": 0.1, "all methods": {"on_each_member's_sign": {"agree": 2, "disagree": 0}, "on_each_pair's_order": {"agree": 1, "disagree": 0}}, "RPBE against r²SCAN": {"on_each_member's_sign": {"agree": 2, "disagree": 0}, "on_each_pair's_order": {"agree": 1, "disagree": 0}, "mean_difference": -0.11, "mean_absolute_difference_as_percent_of_the_mean_size": 14.3, "mean_absolute_difference_in_changes_between_members_as_percent_of_their_mean_size": 0.0}, "PBEsol against r²SCAN": {"on_each_member's_sign": {"agree": 2, "disagree": 0}, "on_each_pair's_order": {"agree": 1, "disagree": 0}, "mean_difference": 0.08, "mean_absolute_difference_as_percent_of_the_mean_size": 10.4, "mean_absolute_difference_in_changes_between_members_as_percent_of_their_mean_size": 8.3}}}, {"quantity": "shift from the substrate's own line, of a surface atom that the species has changed, in eV", "methods_and_checks": ["Plane-wave PAW DFT in VASP 6.6.1, as the difference of total energies with and without a core hole, corrected on a surface for the hole's periodic images. Each functional takes the same structure, which r²SCAN+rVV10 in our DFT code relaxed, mostly from a learned potential's proposal. Each element's binding energies are tied to one measured line, so the functionals' agreement on their size shows little, and it's their changes between members that test them. The runs have a frozen core, and on our test molecules r²SCAN's 2p shifts of Al, Si, P and S were on average 6 to 7% larger than all-electron PySCF's, by up to 0.6 eV, and some metals' were off by as large a share or more. A small shift whose initial- and final-state parts nearly cancel can be off by a larger one. A member with unlike atoms of an element gives the sort that its note names. Unless the quantity names an element, that atom can be of another element from one member to the next, as the one that binds comes first. Outside metals each face has its own zero, its vacuum level, so a change of binding energy between faces includes that of their potentials, and spectra wouldn't show it as it stands. Members can differ in their site and coverage, and their own records have the known errors."], "members": [{"member": "Mo(110), with half a layer of O in threefold hollows (2×1)", "note": "3d5/2 of surface Mo bonded to O and 10 Mo, and to C of the species; its sort is unchecked against measurements", "r²SCAN": 0.28, "RPBE": 0.22, "PBEsol": 0.23}, {"member": "Ru(0001), with a quarter layer of O in hcp hollows (2×2)", "note": "3d5/2 of surface Ru bonded to O and 9 Ru, and to C of the species; its own record has a doubt; its sort is unchecked against measurements", "r²SCAN": 0.09, "RPBE": 0.08, "PBEsol": 0.07}], "agreement": {"margin": 0.1, "all methods": {"on_each_member's_sign": {"agree": 1, "disagree": 0, "too_close_to_tell": 1}, "on_each_pair's_order": {"agree": 1, "disagree": 0}}, "RPBE against r²SCAN": {"on_each_member's_sign": {"agree": 1, "disagree": 0, "too_close_to_tell": 1}, "on_each_pair's_order": {"agree": 1, "disagree": 0}, "mean_difference": -0.035, "mean_absolute_difference_as_percent_of_the_mean_size": 18.9, "mean_absolute_difference_in_changes_between_members_as_percent_of_their_mean_size": 26.3}, "PBEsol against r²SCAN": {"on_each_member's_sign": {"agree": 1, "disagree": 0, "too_close_to_tell": 1}, "on_each_pair's_order": {"agree": 1, "disagree": 0}, "mean_difference": -0.035, "mean_absolute_difference_as_percent_of_the_mean_size": 18.9, "mean_absolute_difference_in_changes_between_members_as_percent_of_their_mean_size": 15.8}}}]}